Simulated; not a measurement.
{"material": "amorphous Ge₀.₉Y₀.₁O₁.₉₅ on GaN", "family": "amorphous insulators on GaN and silicon carbide", "design": {"channel": "GaN", "host": "Ge", "guest": "Y", "share": 0.1, "nitrogen": 0}, "what": "one cell of amorphous Ge₀.₉Y₀.₁O₁.₉₅", "formula": "Y4Ge34O74", "method": "Quenched from the melt with the learned potential PET-MAD, which also gave the vibrations, and relaxed with its cell in r²SCAN (our DFT code). The gap with vibrations is from one snapshot, so its difference from the gap at rest is noisy. A gap is at Γ. It passes over one filled level for every 20 anions, and up to as many empty ones that are spread over fewer than ten atoms. The optical permittivity is from r²SCAN in VASP.", "check_against_measurements": {"summary": "Barriers for holes were compared with 18 photoemission values from three groups, mostly of simple oxides on GaN. A change of insulator within one group's values was 0.63 eV off, against 1.03 eV for predicting no change, but among the metal oxides alone it was hardly better than predicting no change. Barriers for electrons failed the same check (1.6 eV off, no better than no change), and oxynitrides, the interface's own dipole and the other properties are unchecked.", "properties": {"barrier for holes": {"bar": "missed, with an error in a change of 0.63 eV, where 0.5 was allowed and predicting no change gives 1.03", "least_change_taken_as_resolved": "0.65 eV"}}, "failed": {"barrier for electrons": "an error in a change of 1.63 eV, against a bar of 0.50 and 1.60 for predicting no change"}}, "known_limit": "Against 12 measured cases on GaN and SiC, ten of this method's conduction edges were within about 0.8 eV, as often high as low. MgO's was about 3 eV too low, and that of an oxide of Al and Ti 1.5 eV too high. So a change in the barrier for electrons between insulators was no better than predicting none.", "caveats": ["By our own rule, a cell is partly crystallised if its cations' strongest Bragg peak is over half a perfect crystal's. Glassy ones have 0.15 to 0.4 of it, and some lie between.", "The hybrid's gaps of these glasses can miss those of real films by about 2 eV either way. Silica's is 9.9 eV against a measured 8.9 (Afanas'ev and Stesmans, 2000), and MgO's barriers on GaN are 2.3 eV for holes and 0.1 for electrons, against a measured 1.2 and 2.8 (Supardan and colleagues, 2019)."], "quench_ps": 15.0, "partly_crystallised": false, "density_g_cm3": 3.993, "optical_permittivity_zz": 2.861, "gap_ev": {"r2scan": 3.445, "hse06": 4.635, "dielectric_dependent_pbe0": 6.429, "dielectric_dependent_pbe0_with_vibrations": 6.179}, "cations": {"Ge": {"anions_around": 4.118, "median_bond_angstrom": 1.758}, "Y": {"anions_around": 6.25, "median_bond_angstrom": 2.355}}, "largest_force_left_ev_angstrom": 0.039, "structure_from_learned_potential": {"lattice_angstrom": [[11.838, 0.0, 0.0], [0.0, 11.838, 0.0], [0.0, 0.0, 11.838]], "sites_fractional": [["O", 0.8365, 0.7056, 0.6853], ["Ge", 0.3143, 0.0289, 0.2694], ["Ge", 0.2658, 0.7936, 0.1214], ["Ge", 0.2913, 0.1981, 0.6775], ["Ge", 0.7193, 0.177, 0.3956], ["O", 0.9456, 0.6305, 0.0941], ["O", 0.6312, 0.1465, 0.5176], ["O", 0.8912, 0.4655, 0.571], ["Ge", 0.0041, 0.8866, 0.878], ["O", 0.308, 0.8317, 0.9812], ["O", 0.5946, 0.5137, 0.6379], ["O", 0.4626, 0.0237, 0.2806], ["Ge", 0.2699, 0.4433, 0.0172], ["O", 0.9596, 0.9827, 0.7726], ["O", 0.269, 0.1529, 0.2023], ["O", 0.7935, 0.8933, 0.196], ["O", 0.4671, 0.6304, 0.468], ["O", 0.1802, 0.5529, 0.6801], ["O", 0.3095, 0.6769, 0.1956], ["Ge", 0.1869, 0.9416, 0.652], ["Ge", 0.7717, 0.8041, 0.319], ["Ge", 0.5975, 0.6243, 0.5396], ["Ge", 0.5259, 0.8886, 0.2841], ["Ge", 0.5284, 0.2391, 0.5667], ["O", 0.1264, 0.7488, 0.0922], ["O", 0.0179, 0.009, 0.3126], ["Y", 0.9854, 0.6025, 0.6755], ["O", 0.2147, 0.4511, 0.8839], ["O", 0.6245, 0.4607, 0.0809], ["Ge", 0.0871, 0.6156, 0.1419], ["O", 0.3879, 0.4197, 0.7131], ["Ge", 0.49, 0.4992, 0.1462], ["O", 0.1602, 0.898, 0.8041], ["O", 0.6082, 0.7544, 0.6063], ["O", 0.7556, 0.9314, 0.6199], ["O", 0.8891, 0.4499, 0.333], ["Y", 0.7923, 0.5309, 0.1689], ["O", 0.9876, 0.734, 0.8594], ["Y", 0.9579, 0.9817, 0.1445], ["O", 0.1172, 0.2346, 0.0139], ["Ge", 0.5083, 0.1982, 0.8217], ["O", 0.636, 0.8385, 0.3696], ["Ge", 0.8778, 0.0903, 0.7084], ["Ge", 0.2419, 0.4362, 0.7408], ["O", 0.4165, 0.6489, 0.729], ["O", 0.5709, 0.2681, 0.7063], ["O", 0.0066, 0.2862, 0.4728], ["O", 0.5623, 0.852, 0.1446], ["Ge", 0.1133, 0.9464, 0.4024], ["Ge", 0.25, 0.1873, 0.0598], ["O", 0.4099, 0.8152, 0.3364], ["O", 0.3281, 0.3106, 0.046], ["O", 0.838, 0.2174, 0.3083], ["O", 0.4551, 0.3874, 0.2374], ["O", 0.5145, 0.356, 0.4749], ["Ge", 0.8811, 0.4403, 0.903], ["O", 0.1999, 0.0841, 0.6806], ["O", 0.5487, 0.2738, 0.9424], ["O", 0.9742, 0.4597, 0.7967], ["O", 0.7852, 0.6705, 0.2699], ["O", 0.0842, 0.6703, 0.5279], ["O", 0.6777, 0.4442, 0.3237], ["O", 0.8992, 0.864, 0.9913], ["O", 0.7525, 0.0322, 0.3812], ["O", 0.5129, 0.6096, 0.2417], ["O", 0.3914, 0.1801, 0.5701], ["O", 0.3621, 0.2046, 0.8073], ["Ge", 0.56, 0.3518, 0.3342], ["Ge", 0.6245, 0.4003, 0.9376], ["Ge", 0.9066, 0.3157, 0.5801], ["O", 0.6935, 0.9846, 0.0007], ["O", 0.8931, 0.0819, 0.5592], ["O", 0.2733, 0.6289, 0.4064], ["O", 0.7711, 0.3152, 0.4972], ["O", 0.8179, 0.5705, 0.9394], ["O", 0.9165, 0.1413, 0.0844], ["Ge", 0.7273, 0.7983, 0.6808], ["Ge", 0.7828, 0.4638, 0.4431], ["Ge", 0.993, 0.2634, 0.0895], ["Y", 0.301, 0.6734, 0.5954], ["O", 0.3923, 0.5244, 0.0399], ["O", 0.6114, 0.2187, 0.3018], ["O", 0.2454, 0.0176, 0.3989], ["O", 0.0789, 0.9341, 0.5479], ["O", 0.9152, 0.2386, 0.7051], ["O", 0.6861, 0.8519, 0.8148], ["O", 0.5379, 0.0534, 0.8331], ["O", 0.1324, 0.8132, 0.3381], ["O", 0.1556, 0.4932, 0.0973], ["O", 0.7563, 0.36, 0.887], ["Ge", 0.3996, 0.6673, 0.3268], ["Ge", 0.4891, 0.5257, 0.7412], ["Ge", 0.6717, 0.9937, 0.854], ["Ge", 0.2274, 0.9476, 0.9372], ["O", 0.9213, 0.3881, 0.0427], ["O", 0.0867, 0.9574, 0.9895], ["O", 0.2549, 0.9304, 0.1747], ["O", 0.5586, 0.5105, 0.8698], ["O", 0.8671, 0.8421, 0.4265], ["O", 0.195, 0.3106, 0.6765], ["Ge", 0.6965, 0.862, 0.0814], ["Ge", 0.9486, 0.3082, 0.3379], ["O", 0.7585, 0.0978, 0.7942], ["O", 0.0418, 0.3014, 0.2259], ["Ge", 0.8797, 0.7069, 0.9744], ["O", 0.2931, 0.074, 0.9715], ["Ge", 0.1292, 0.6765, 0.3913], ["Ge", 0.8212, 0.968, 0.4935], ["O", 0.0674, 0.5941, 0.2863], ["O", 0.7293, 0.5972, 0.4772], ["O", 0.7371, 0.7282, 0.0352], ["O", 0.2898, 0.8502, 0.615]]}, "structure_after_r2scan": {"lattice_angstrom": [[12.001, 0.444, 0.104], [0.444, 11.985, -0.042], [0.104, -0.042, 11.607]], "sites_fractional": [["O", 0.8345, 0.7078, 0.6841], ["Ge", 0.3109, 0.0293, 0.2626], ["Ge", 0.258, 0.7959, 0.121], ["Ge", 0.3035, 0.1928, 0.6942], ["Ge", 0.7195, 0.1726, 0.3895], ["O", 0.9554, 0.626, 0.0877], ["O", 0.6409, 0.1535, 0.5198], ["O", 0.8923, 0.4661, 0.5662], ["Ge", 0.0076, 0.8806, 0.8731], ["O", 0.2994, 0.8256, 0.9772], ["O", 0.583, 0.5079, 0.6302], ["O", 0.4574, 0.0204, 0.2755], ["Ge", 0.2745, 0.4423, 0.0233], ["O", 0.9558, 0.9749, 0.7677], ["O", 0.2661, 0.1525, 0.1929], ["O", 0.7978, 0.8821, 0.1977], ["O", 0.4629, 0.6401, 0.4703], ["O", 0.1771, 0.545, 0.6751], ["O", 0.3097, 0.6802, 0.1937], ["Ge", 0.1959, 0.9467, 0.65], ["Ge", 0.7713, 0.7956, 0.3213], ["Ge", 0.59, 0.6268, 0.5443], ["Ge", 0.5247, 0.8848, 0.2819], ["Ge", 0.5295, 0.2411, 0.5727], ["O", 0.1205, 0.7547, 0.1004], ["O", 0.0151, 0.017, 0.3084], ["Y", 0.9848, 0.599, 0.6695], ["O", 0.2121, 0.4641, 0.8919], ["O", 0.6329, 0.4657, 0.0784], ["Ge", 0.0898, 0.6219, 0.1487], ["O", 0.3877, 0.4184, 0.7208], ["Ge", 0.4948, 0.502, 0.1439], ["O", 0.1609, 0.8937, 0.7976], ["O", 0.5964, 0.7457, 0.6298], ["O", 0.7224, 0.9261, 0.6128], ["O", 0.8793, 0.4406, 0.3249], ["Y", 0.7993, 0.5354, 0.1538], ["O", 0.9968, 0.7292, 0.8496], ["Y", 0.9482, 0.9832, 0.1444], ["O", 0.116, 0.2334, 0.0003], ["Ge", 0.5153, 0.2065, 0.8326], ["O", 0.6342, 0.8375, 0.3719], ["Ge", 0.8759, 0.0884, 0.7073], ["Ge", 0.2415, 0.4337, 0.7467], ["O", 0.4032, 0.645, 0.7365], ["O", 0.5733, 0.2715, 0.7128], ["O", 0.0016, 0.275, 0.4712], ["O", 0.5706, 0.8487, 0.1411], ["Ge", 0.1138, 0.9632, 0.402], ["Ge", 0.2483, 0.1854, 0.0482], ["O", 0.4089, 0.8184, 0.3293], ["O", 0.324, 0.3038, 0.043], ["O", 0.8389, 0.2089, 0.3093], ["O", 0.4587, 0.3958, 0.237], ["O", 0.4972, 0.3514, 0.4774], ["Ge", 0.8885, 0.4363, 0.8921], ["O", 0.2304, 0.074, 0.7066], ["O", 0.5629, 0.2812, 0.9501], ["O", 0.981, 0.4451, 0.7817], ["O", 0.7871, 0.6626, 0.2716], ["O", 0.0861, 0.687, 0.5379], ["O", 0.666, 0.4466, 0.3352], ["O", 0.9051, 0.858, 0.9884], ["O", 0.7477, 0.0273, 0.3716], ["O", 0.512, 0.6131, 0.2378], ["O", 0.4052, 0.172, 0.585], ["O", 0.3702, 0.2154, 0.8251], ["Ge", 0.5577, 0.3556, 0.3393], ["Ge", 0.6336, 0.4024, 0.9339], ["Ge", 0.9032, 0.3177, 0.5818], ["O", 0.7039, 0.9868, 0.0089], ["O", 0.8749, 0.0662, 0.5577], ["O", 0.2727, 0.6345, 0.4058], ["O", 0.7708, 0.3224, 0.5036], ["O", 0.8332, 0.572, 0.9289], ["O", 0.9173, 0.1422, 0.0731], ["Ge", 0.7177, 0.7966, 0.6834], ["Ge", 0.7761, 0.4645, 0.4426], ["Ge", 0.9922, 0.2572, 0.0809], ["Y", 0.2921, 0.6699, 0.5997], ["O", 0.397, 0.5134, 0.0354], ["O", 0.6139, 0.2234, 0.297], ["O", 0.2408, 0.0291, 0.395], ["O", 0.0857, 0.9668, 0.5526], ["O", 0.9152, 0.2296, 0.7017], ["O", 0.6889, 0.856, 0.8226], ["O", 0.5443, 0.0621, 0.8449], ["O", 0.14, 0.8263, 0.3462], ["O", 0.1686, 0.497, 0.1185], ["O", 0.7654, 0.366, 0.8757], ["Ge", 0.397, 0.6732, 0.3261], ["Ge", 0.4826, 0.5222, 0.7425], ["Ge", 0.678, 0.9973, 0.8601], ["Ge", 0.2213, 0.9459, 0.9319], ["O", 0.922, 0.3865, 0.0364], ["O", 0.0811, 0.9556, 0.9856], ["O", 0.2494, 0.9337, 0.1714], ["O", 0.5625, 0.5116, 0.8658], ["O", 0.861, 0.8354, 0.4298], ["O", 0.203, 0.3059, 0.6891], ["Ge", 0.704, 0.8599, 0.0811], ["Ge", 0.9429, 0.2985, 0.3354], ["O", 0.7587, 0.098, 0.798], ["O", 0.0367, 0.2893, 0.2207], ["Ge", 0.891, 0.7045, 0.967], ["O", 0.2877, 0.0661, 0.9605], ["Ge", 0.1298, 0.6922, 0.3973], ["Ge", 0.8008, 0.9613, 0.4943], ["O", 0.0595, 0.6168, 0.2964], ["O", 0.7232, 0.6007, 0.481], ["O", 0.7498, 0.7263, 0.0321], ["O", 0.2899, 0.8462, 0.5994]]}, "run_times": ["r²SCAN and HSE06 on the channel's crystal in our DFT code (4 atoms): 11 s on 16 vCPUs (Intel Xeon).", "melt, quench and vibrations of the glass with PET-MAD, 6 runs (112 atoms): 849 to 1,936 s each on 4 vCPUs (AMD EPYC, Intel Xeon).", "r²SCAN relaxation of the glass in our DFT code, 6 runs (112 atoms): 132 to 622 s each on 16 vCPUs (AMD EPYC, Intel Xeon).", "levels of the glass in our DFT code, once with HSE06 and twice with dielectric-dependent PBE0, 6 runs (112 atoms): 370 to 989 s each on 16 vCPUs (AMD EPYC, Intel Xeon).", "melt and quench of the insulator on the channel with PET-MAD, 10 runs (295 atoms): 772 to 1,711 s each on 16 vCPUs (AMD EPYC, Intel Xeon).", "r²SCAN relaxation of the stack in our DFT code, 10 runs (385 atoms): 399 to 1,379 s each on 16 vCPUs (AMD EPYC, Intel Xeon)."]}